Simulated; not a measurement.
{"formula": "La6InSn", "space_group": "P4/mmm", "property": "optical response and colour of a metal", "method": {"name": "r²SCAN", "program": "dft", "known_error": "In our tests on 21 metals, its reflectance near 633 nm missed the measured one by 4 percentage points in the median, but by 19 to 28 in copper, TiN and AuAl₂, and in an earlier test by 38 in VN."}, "notes": ["The spectrum is that of independent particles, without local fields or spin–orbit coupling. The free electrons' damping isn't calculated, but taken as 0.1 eV. The transitions between bands are smeared by 0.1 eV, and their lifetimes, which would smooth peaks and dips, are left out.", "A reflectance is a flat surface's at normal incidence, and the colour is that of its mirror reflection in daylight. They and ε are means over polarisations. The film is free-standing and has that mean ε, and the sunlight is AM1.5G. The sphere is far smaller than the wavelength, and a value for a range is a mean over photon energy.", "These are the figures of the magnetic order that is given, and can change much with that order. The plasma energy and colour can be far off if the moments are false. r²SCAN misplaces the f levels of La, so the transitions from or to them are unreliable.", "The lowest plasmon is taken as the first energy at which ε₁ rises through zero with an ε₂ under 2, or under 5 if that zero is sharp. The strongest peak of energy loss can lie far higher. Over 8 eV ε₁ often grazes zero, so the plasmon can be many eV wide, and another zero could have counted. Its energy hasn't been tested against measurement."], "caution": "The crystal's structure or ground state is in some doubt; see the notes after the results.", "values": {"unscreened_plasma_energy_of_free_electrons_eV": 3.46, "polarisation_of_plasmon_and_onset": "none, as they are those of the mean ε", "lowest_plasmon_eV": 9.69, "interband_onset_eV": null, "reflectance_percent": {"450 nm": 58, "550 nm": 62, "633 nm": 65, "650 nm": 65}, "permittivity_at_633_nm": {"ε1": -9.7, "ε2": 21}, "interband_ε2": {"0.5 eV": 49, "0.75 eV": 47, "1 eV": 44, "1.25 eV": 43, "1.5 eV": 34, "2 eV": 20, "3 eV": 10, "5 eV": 6.3}, "plasmonic_quality_−ε1/ε2_at_633_nm": 0.46, "colour_CIELAB": {"L*": 83, "a*": 0, "b*": 4, "C*": 4}, "sunlight_absorbed_by_an_opaque_piece_percent": 36, "daylight_through_a_10_nm_film_percent": 24, "width_of_hyperbolic_range_eV": 0.0, "absorption_of_a_small_sphere_in_water_um2_per_um3": {"400 to 700 nm": 18, "700 to 1350 nm": 3.9}, "mean_interband_ε2_from_800_to_2500_nm": 44}, "structure": {"cell": {"a": 5.068, "c": 10.126}, "sites": [["La", "1a", 0, 0, 0], ["La", "1b", 0, 0, 0.5], ["La", "4i", 0, 0.5, 0.2519], ["In", "1c", 0.5, 0.5, 0], ["Sn", "1d", 0.5, 0.5, 0.5]], "relaxed_in": "r²SCAN", "starting_structure": "a calculated one from the Alexandria database"}, "ground_state": {"method": "r²SCAN", "program": "dft", "energy_above_hull_meV_per_atom": 0, "magnetic_order": "ferromagnetic", "kind_of_order_is_decided_in_this_method": false}, "notes_on_the_results": {"notes": ["The mean ε₁ first rises through zero at 0.78 eV, but with an ε₂ of 49 that is too damped to count as a plasmon. The lowest zero that is sharp, or has little loss, is the plasmon at 9.69 eV.", "The mean ε₂ of the transitions between bands is already over 1 at 0.3 eV, the lowest energy that is looked at, so no onset is given. A clear window, in which it stays under 1 just above the plasmon, is looked for only where the plasmon lies under 5 eV.", "The absorption of a small sphere of it in water has no strong, clear peak between 0.5 and 5 eV, but rises to 84 μm² per μm³ by 5 eV. The sphere's plasmon needs ε₁ near −3.5 and a small ε₂.", "From 1.10 eV to 1.19 eV, ε₁ is negative for one polarisation and positive for another. But to count as hyperbolic it has to be larger in size than ε₂ in both, and no such range is 0.05 eV wide. Within that stretch it comes nearest at 1.15 eV, where ε is −2.3 + 46i across c and 2.1 + 47i along c.", "The remaining notes are on the crystal's structure and ground state.", "The magnetic order is undecided, since the lowest states are too close to rank with confidence. DFT often gives a metal weak moments that the real one lacks, so this one's may not be real."]}, "run_times": {"this_property": ["r²SCAN single point with independent-particle optics (8 atoms, 384 k-points, 192-point k-mesh for the optics, 191 bands, k·p interpolation between the k-points, spin-polarised): 3.3 min on 4 vCPUs (AMD EPYC)."]}}